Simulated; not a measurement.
{"formula": "Cs2GeI2Br4", "space_group": "I4/mmm", "property": "band gap", "method": {"name": "HSE06, without phonons or spin–orbit coupling, but for the values that name the coupling", "program": "dft", "known_error": "In our tests on 31 oxides and halides of Zn, Cd, Ga, In, Ge, Sn or Sb, HSE06's gap was nearly always narrower than the measured one, by 0.55 eV on average."}, "notes": ["The change that spin–orbit coupling makes to the gap is from HSE06 made self-consistent with it.", "The remaining notes are on the crystal's structure and ground state.", "The ground state's two gaps alone don't show whether spin–orbit coupling has inverted the bands."], "values": {"band_gap_eV": 0.92, "gap_type": "direct", "valence_top_at": "Γ", "conduction_bottom_at": "Γ", "least_direct_gap_eV": 0.92, "band_gap_with_spin_orbit_eV": 0.75, "least_direct_gap_with_spin_orbit_eV": 0.75}, "structure": {"cell": {"a": 7.902, "c": 10.407}, "sites": [["Cs", "4d", 0, 0.5, 0.25], ["Ge", "2a", 0, 0, 0], ["I", "4e", 0, 0, 0.2618], ["Br", "8h", 0.2253, 0.2253, 0]], "relaxed_in": "r²SCAN+rVV10", "starting_structure": "a calculated one from the Alexandria database"}, "ground_state": {"method": "r²SCAN+rVV10", "program": "dft", "energy_above_hull_meV_per_atom": 19, "band_gap_eV": 0.31, "band_gap_with_spin_orbit_eV": 0.17, "magnetic_order": "none"}, "run_times": {"this_property": ["HSE06 single point with band energies, 3 runs (9 atoms, bands at 3 k-points): from 14 s (3×3×3 k-mesh) to 26 s (45 k-points) on 16 vCPUs (Intel Xeon), summing to 60 s.", "HSE06+SOC single point (9 atoms, 45 k-points): 86 s on 16 vCPUs (Intel Xeon).", "HSE06+SOC single point with band energies (9 atoms, 45 k-points, bands at 3 k-points): 91 s on 32 vCPUs (Intel Xeon).", "Together these used 87 vCPU-minutes."]}}